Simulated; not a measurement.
{"formula": "LaMgPt", "space_group": "Pnma", "property": "Bader charges", "method": {"name": "r²SCAN, with Bader's analysis of the density", "program": "our DFT code", "known_error": "In our tests on over 100 crystals, our DFT code's and VASP's mean charges of an element differed by 0.01 e in the median, and by about 0.3 e at most, in perchlorates, where our DFT code's match a calculation with all the electrons."}, "notes": ["A Bader charge is not an oxidation state: in a salt it's usually smaller, and in an alloy it also counts how the atoms share the space.", "Our own script averages the atoms' charges, and gives any maximum of the density on a bond between two like atoms of a non-metal or metalloid to those atoms.", "Electrons between the atoms, as in an electride, count as an atom's unless the density has a maximum there.", "The values leave out spin–orbit coupling."], "structure": {"cell": {"a": 7.381, "b": 4.34, "c": 8.763}, "sites": [["La", "4c", 0.0421, 0.25, 0.1811], ["Mg", "4c", 0.13, 0.25, 0.5587], ["Pt", "4c", 0.2543, 0.25, 0.8791]], "relaxed_in": "r²SCAN", "starting_structure": "a calculated one from the Alexandria database"}, "values": {"mean_charges_e": {"La": 1.38, "Mg": 1.41, "Pt": -2.79}, "mean_basin_volumes_Å3": {"La": 23.2, "Mg": 7.7, "Pt": 39.3}}, "ground_state": {"method": "r²SCAN", "program": "our DFT code", "energy_above_hull_meV_per_atom": 0, "magnetic_order": "none"}, "run_times": {"this_property": ["Our DFT code, r²SCAN single point with Bader charges (12 atoms, 320 k-points): 15 s on 16 vCPUs (AMD EPYC)."]}}